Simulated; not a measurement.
{"material": "amorphous Ge₉As₅In₅Se₈₁", "nominal_atomic_percent": {"As": 5.0, "Ge": 9.0, "In": 5.0, "Se": 81.0}, "how_its_cells_were_made": "A learned potential (a NEP) cooled 6 melts of about 100 atoms (starting temperature 1200 K) at 0.7 K/ps, under 0.3 GPa, and another, PET-MAD, annealed them. VASP, in r²SCAN+rVV10 without spin, then relaxed each glass's atoms and volume at 0 K. The melts were cooled under a load, which was chosen to bring six trial glasses near their measured densities. So fast a quench leaves more disorder than a real glass has, and the composition may really crystallise or unmix.", "cell": "Number 2 of 6. One cell's values scatter about the glass's.", "atoms_in_the_cell": {"As": 5, "Ge": 9, "In": 5, "Se": 81}, "structure": {"method": "A learned potential's quench, last relaxed in r²SCAN+rVV10 by our DFT code.", "cubic_cell_side_angstrom": 14.439, "positions_angstrom": {"As": [[5.85, 1.45, 3.23], [13.3, 3.08, 3.12], [9.92, 9.26, 0.51], [13.25, 12.69, 9.14], [2.53, 8.01, 8.34]], "Ge": [[9.28, 12.32, 14.36], [5.7, 7.61, 2.44], [0.48, 2.1, 12.28], [13.67, 3.57, 9.05], [3.99, 13.07, 2.36], [10.6, 12.48, 7.33], [13.58, 7.44, 1.19], [9.56, 8.37, 10.27], [9.08, 5.56, 8.36]], "In": [[6.36, 13.75, 5.98], [6.09, 5.97, 5.45], [14.43, 1.46, 5.85], [7.46, 4.47, 1.7], [0.81, 5.56, 6.08]], "Se": [[8.99, 4.72, 14.05], [4.67, 6.16, 11.64], [11.8, 4.93, 3.37], [0.66, 11.95, 11.87], [13.85, 12.76, 3.69], [7.48, 12.63, 12.82], [0.83, 2.81, 0.12], [11.48, 3.22, 9.98], [1.01, 3.52, 4.38], [8.01, 9.59, 11.61], [4.42, 9.91, 12.19], [4.64, 3.84, 4.66], [3.92, 0.5, 6.38], [3.0, 9.8, 1.49], [11.07, 0.44, 2.28], [8.57, 2.62, 13.08], [8.81, 8.93, 8.05], [3.05, 11.17, 3.41], [1.49, 5.09, 14.19], [2.17, 13.52, 10.76], [8.0, 2.08, 2.49], [10.05, 3.36, 8.12], [8.35, 5.79, 3.92], [13.51, 8.31, 13.41], [12.09, 2.07, 4.92], [2.47, 6.86, 11.42], [4.26, 12.68, 0.03], [9.06, 12.56, 9.27], [12.66, 6.8, 11.74], [3.07, 5.9, 7.34], [10.19, 0.06, 0.14], [10.15, 7.25, 7.08], [4.84, 8.4, 8.94], [7.51, 3.09, 11.05], [4.14, 10.46, 9.9], [1.08, 6.16, 1.8], [6.23, 13.36, 3.19], [11.97, 14.33, 7.75], [14.11, 9.71, 1.91], [6.27, 0.41, 8.68], [12.03, 10.8, 8.19], [11.98, 9.98, 4.77], [5.19, 2.57, 11.32], [8.71, 11.0, 1.81], [6.08, 14.13, 14.0], [0.4, 4.13, 11.07], [8.82, 0.03, 5.54], [0.5, 7.71, 4.64], [0.92, 12.36, 8.02], [11.97, 8.56, 10.37], [0.52, 1.72, 8.34], [5.07, 5.43, 1.75], [11.99, 10.55, 2.41], [1.2, 13.86, 4.76], [7.7, 2.74, 5.81], [11.66, 6.02, 1.3], [2.46, 0.73, 12.36], [4.64, 4.16, 12.94], [9.66, 12.22, 5.22], [2.78, 0.7, 2.68], [4.47, 1.8, 1.3], [9.05, 6.09, 10.67], [6.23, 11.28, 6.85], [8.09, 7.84, 2.76], [6.67, 5.71, 7.97], [5.24, 9.37, 0.92], [8.39, 0.38, 9.74], [4.77, 8.0, 4.56], [2.34, 8.94, 12.66], [6.67, 11.59, 9.09], [13.31, 5.48, 7.76], [0.56, 10.47, 6.57], [10.92, 10.86, 13.46], [13.35, 14.31, 1.97], [13.96, 13.39, 13.29], [12.54, 7.73, 4.65], [8.1, 8.3, 13.56], [6.66, 2.79, 7.83], [2.77, 9.75, 6.63], [4.06, 2.81, 6.69], [13.04, 0.67, 11.93]]}}, "density": {"method": "The volume that VASP's r²SCAN+rVV10 gave after the learned potential's quench.", "known_error": "It was about 4% under the measured density in 32 chalcogenide glasses and films.", "g_per_cm3": 4.41}, "thermal_conductivity": {"method": "Calculated by the harmonic theory of Allen and Feldman, in r²SCAN+rVV10 without spin, by our plane-wave PAW DFT code. That relaxed the cell's atoms again at its volume, to 0.003 eV/Å, and found its force constants by perturbation theory, at 300 eV and Γ. They were interpolated to 4×4×4 wavevectors, with the long-ranged forces of the Born charges. A mode's diffusivity sums its couplings to the others by the heat flux, and we gave that sum's delta function a Gaussian's standard deviation of 0.36 meV, which is four spacings of the lower half of the modes. The modes have Bose–Einstein statistics, and the structure is frozen at every temperature. Anharmonicity, the long free paths of sound waves, any electrons' heat and a film's interfaces are left out.", "known_error": "It usually reads low, and it failed its check on changes. For about 35 chalcogenide glasses and films at room temperature, it gave a median of about 0.75 of the measured value, and 0.6 to 1.15 for eight in ten. Most bulk selenides read about 0.7, as did Ge₂Sb₂Te₅, the best-measured film, while one laboratory's films and two Te-rich glasses mostly read high. It followed the changes among bulk Ge–Ga–Se glasses, but among like tellurides it did worse than assuming none. Other temperatures are unchecked, and many such glasses soften or crystallise below 600 K.", "at_300_k_w_per_m_k": 0.137, "along_x_y_and_z_at_300_k_w_per_m_k": [0.116, 0.158, 0.136], "by_temperature_w_per_m_k": {"100 K": 0.126, "150 K": 0.132, "200 K": 0.135, "250 K": 0.136, "300 K": 0.137, "400 K": 0.137, "500 K": 0.138, "600 K": 0.138}}, "dielectric_response": {"method": "Perturbation theory in r²SCAN+rVV10 by our DFT code, on one shifted k-point, with the ions' part from the harmonic modes at Γ. One soft mode can dominate that part in a cell.", "known_error": "These weren't checked against measurements, and defect levels in a quenched cell's gap can inflate them. In 99 chalcogenide cells the electronic constant was a median 6% above that of a method in VASP, and the static one 9%. In this cell, the program warned that the k-points may be too few for this response.", "electronic_dielectric_constant": 7.95, "static_dielectric_constant": 12.7, "mean_born_charges_e": {"As": 1.94, "Ge": 2.42, "In": 2.76, "Se": -0.56}}, "run_times": ["r²SCAN+rVV10 relaxation, perturbation theory with a field and Allen–Feldman sums in our DFT code (100 atoms): 1,065 s on 16 vCPUs (AMD EPYC)."]}